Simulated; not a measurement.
{"material": "amorphous P₀.₇Sc₀.₃O₂.₂ on InGaP₂", "family": "amorphous insulators on silicon, germanium and other cubic channels", "design": {"channel": "InGaP2", "host": "P", "guest": "Sc", "share": 0.3, "nitrogen": 0}, "what": "one periodic stack of amorphous P₀.₇Sc₀.₃O₂.₂ and InGaP₂(001), with two interfaces", "formula": "Ga24In24Sc13O109P71", "method": "A stack is periodic, with two abrupt interfaces on InGaP₂(001), and has no native oxide, interlayer, hydrogen or fixed charge. Both of the channel's faces end in Ga and In. The insulator has just enough extra anions to take the electrons of the faces' cut bonds. The channel is an unstrained, ordered cell of eight atoms, and not a random alloy. The insulator was melted and quenched between the faces by the learned potential PET-MAD, with every mass set to 25 u, under restraints that keep the channel whole, its back bonds free of anions, the anions apart and the film unpolarised. Then r²SCAN relaxed it for up to about eight steps at one k-point, with the channel's inner planes held, and lined up the two sides by the potentials at their atoms. The insulator's edges are medians over 5 cells of the glass alone, which PET-MAD quenched and r²SCAN relaxed. They are from PBE0 with 1/ε∞ of exact exchange, in one snapshot of PET-MAD's zero-point and 300 K vibrations. The channel's edges are HSE06's at r²SCAN's lattice, with the valence edge raised as spin–orbit coupling raises r²SCAN's. The code is our DFT code, but for the channel's lattice and spin–orbit shift and the glass's ε∞, which are VASP's.", "check_against_measurements": {"summary": "This method failed its check, against internal photoemission from one group on 12 channels and photoemission from seven groups on silicon. Between channels, a change in the insulator's conduction edge over the channel's valence edge was 0.68 eV off (root mean square), where 0.5 was allowed and predicting no change gives 0.70. A change of insulator was 0.69 eV off for electrons, against 0.64, and 0.87 for holes, against 0.92. Without silica, both were about twice as far off as predicting no change. Against internal photoemission, the conduction edges of insulators other than silica lay 0.5 eV too low on silicon, on average, and 0.5 eV too high on germanium. Barriers for holes were 0.7 eV too high on average, and Al₂O₃'s and HfO₂'s on silicon 0.9 to 2.3 eV too high. Nine of the alloy channels weren't compared, SiGe among them. The channel's gap, which the barrier for electrons subtracts, is unchecked, as are the density, the permittivity and the bonds.", "properties": {}}, "caveats": ["The potential feels no long-range field, and it sets where the ions near the interface end up, and so the interface's dipole. Melting eight pairs again in r²SCAN moved their mean barriers by up to 0.7 eV, and the standard errors leave that out.", "A stack has a gap if r²SCAN gives it over 0.3 eV at its one k-point. The others are averaged in, and the mean is unsound if they are the majority.", "By our own rule, a cell is partly crystallised if its cations' strongest Bragg peak is over half a perfect crystal's. Glassy ones have 0.15 to 0.4 of it, and some lie between.", "The hybrid's gaps of these glasses can miss those of real films by about 2 eV either way. Silica's is 9.9 eV against a measured 8.9 (Afanas'ev and Stesmans, 2000)."], "this_stack": {"electron_barrier_ev": 3.864, "hole_barrier_ev": 3.47, "r2scan_gap_at_one_k_point_ev": 0.419}, "mean_of_all_stacks": {"electron_barrier_ev": 3.715, "hole_barrier_ev": 3.619, "percent_with_a_gap": 80.0}, "partly_crystallised": false, "strongest_bragg_peak_of_the_cations": 0.171, "mean_atom_of_the_channel_faces": {"bonds_to_insulator_anions": 2.312, "bonds_to_insulator_cations": 0.188, "bonds_along_the_face": 0.125, "share_with_under_four_bonds": 0.062}, "largest_force_left_ev_angstrom": 0.103, "quench_ps": 14.1, "structure_from_learned_potential": {"lattice_angstrom": [[11.355, 0.0, 0.0], [0.0, 11.355, 0.0], [0.0, 0.0, 34.877]], "sites_fractional": [["Ga", 0.9928, 0.024, 0.4084], ["In", 0.2429, 0.2042, 0.4124], ["Ga", 0.0365, 0.5152, 0.4079], ["In", 0.1967, 0.6937, 0.4071], ["Ga", 0.5252, 0.9828, 0.4015], ["In", 0.7142, 0.2343, 0.4096], ["Ga", 0.5152, 0.5529, 0.4067], ["In", 0.7418, 0.7313, 0.3998], ["P", 0.1181, 0.3541, 0.3707], ["P", 0.3918, 0.1094, 0.3675], ["P", 0.1025, 0.8725, 0.3714], ["P", 0.3695, 0.6235, 0.3639], ["P", 0.5972, 0.3627, 0.365], ["P", 0.8766, 0.1337, 0.3655], ["P", 0.6182, 0.8611, 0.3581], ["P", 0.9039, 0.6209, 0.366], ["Ga", 0.9969, 0.2513, 0.3259], ["In", 0.2446, 0.9891, 0.3284], ["Ga", 0.002, 0.7534, 0.3261], ["In", 0.2431, 0.4852, 0.3268], ["Ga", 0.495, 0.2411, 0.3253], ["In", 0.7528, 0.0018, 0.3247], ["Ga", 0.4892, 0.7408, 0.3235], ["In", 0.7415, 0.4975, 0.3332], ["P", 0.1144, 0.125, 0.2849], ["P", 0.3856, 0.375, 0.2849], ["P", 0.1144, 0.625, 0.2849], ["P", 0.3856, 0.875, 0.2849], ["P", 0.6144, 0.125, 0.2849], ["P", 0.8856, 0.375, 0.2849], ["P", 0.6144, 0.625, 0.2849], ["P", 0.8856, 0.875, 0.2849], ["Ga", 0.0, 0.0, 0.2442], ["In", 0.25, 0.25, 0.2442], ["Ga", 0.0, 0.5, 0.2442], ["In", 0.25, 0.75, 0.2442], ["Ga", 0.5, 0.0, 0.2442], ["In", 0.75, 0.25, 0.2442], ["Ga", 0.5, 0.5, 0.2442], ["In", 0.75, 0.75, 0.2442], ["P", 0.1144, 0.375, 0.2035], ["P", 0.3856, 0.125, 0.2035], ["P", 0.1144, 0.875, 0.2035], ["P", 0.3856, 0.625, 0.2035], ["P", 0.6144, 0.375, 0.2035], ["P", 0.8856, 0.125, 0.2035], ["P", 0.6144, 0.875, 0.2035], ["P", 0.8856, 0.625, 0.2035], ["Ga", 0.0, 0.25, 0.1628], ["In", 0.25, 0.0, 0.1628], ["Ga", 0.0, 0.75, 0.1628], ["In", 0.25, 0.5, 0.1628], ["Ga", 0.5, 0.25, 0.1628], ["In", 0.75, 0.0, 0.1628], ["Ga", 0.5, 0.75, 0.1628], ["In", 0.75, 0.5, 0.1628], ["P", 0.1144, 0.125, 0.1221], ["P", 0.3856, 0.375, 0.1221], ["P", 0.1144, 0.625, 0.1221], ["P", 0.3856, 0.875, 0.1221], ["P", 0.6144, 0.125, 0.1221], ["P", 0.8856, 0.375, 0.1221], ["P", 0.6144, 0.625, 0.1221], ["P", 0.8856, 0.875, 0.1221], ["Ga", 0.0043, 0.9962, 0.0812], ["In", 0.244, 0.2563, 0.0812], ["Ga", 0.9992, 0.4954, 0.0815], ["In", 0.2484, 0.7494, 0.0808], ["Ga", 0.4985, 0.0048, 0.0843], ["In", 0.7578, 0.2461, 0.0803], ["Ga", 0.5039, 0.5007, 0.082], ["In", 0.7508, 0.7483, 0.0831], ["P", 0.1183, 0.3829, 0.0366], ["P", 0.3801, 0.1216, 0.0432], ["P", 0.1141, 0.8695, 0.036], ["P", 0.3881, 0.623, 0.0409], ["P", 0.6244, 0.3815, 0.0414], ["P", 0.898, 0.12, 0.0406], ["P", 0.624, 0.8905, 0.0461], ["P", 0.8663, 0.6038, 0.0447], ["Ga", 0.0316, 0.2277, 0.9987], ["In", 0.2712, 0.9857, 0.9976], ["Ga", 0.9722, 0.7348, 0.009], ["In", 0.2473, 0.5144, 0.9923], ["Ga", 0.4856, 0.2642, 0.0106], ["In", 0.76, 0.9937, 0.9987], ["Ga", 0.4851, 0.7826, 0.0138], ["In", 0.7306, 0.5069, 0.9883], ["O", 0.854, 0.0988, 0.6109], ["P", 0.1568, 0.4146, 0.5883], ["Sc", 0.0579, 0.7851, 0.7529], ["O", 0.0974, 0.4392, 0.8585], ["P", 0.5739, 0.1374, 0.859], ["O", 0.9122, 0.8101, 0.5506], ["O", 0.2325, 0.8139, 0.5766], ["P", 0.5549, 0.4247, 0.7552], ["O", 0.5107, 0.4736, 0.4544], ["O", 0.3111, 0.1367, 0.4681], ["O", 0.718, 0.6627, 0.9559], ["P", 0.0252, 0.9709, 0.8198], ["O", 0.6654, 0.3875, 0.7811], ["Sc", 0.2561, 0.4172, 0.8868], ["O", 0.6693, 0.5687, 0.3935], ["P", 0.432, 0.7854, 0.4535], ["P", 0.4411, 0.9614, 0.5927], ["O", 0.0911, 0.7376, 0.6462], ["O", 0.5629, 0.8688, 0.8768], ["P", 0.4675, 0.346, 0.4537], ["O", 0.4542, 0.3441, 0.7738], ["O", 0.5733, 0.659, 0.5985], ["Sc", 0.9338, 0.9624, 0.5855], ["O", 0.1374, 0.7812, 0.9165], ["O", 0.9258, 0.4358, 0.6717], ["Sc", 0.6102, 0.7119, 0.764], ["P", 0.686, 0.6406, 0.6193], ["O", 0.755, 0.126, 0.9567], ["O", 0.741, 0.9123, 0.5737], ["P", 0.2061, 0.1282, 0.9315], ["O", 0.764, 0.2746, 0.6429], ["O", 0.6669, 0.879, 0.9529], ["O", 0.9865, 0.2476, 0.64], ["O", 0.9536, 0.4599, 0.4534], ["O", 0.8937, 0.7017, 0.6786], ["O", 0.4686, 0.7671, 0.4948], ["Sc", 0.3076, 0.0047, 0.7917], ["P", 0.372, 0.1846, 0.5048], ["O", 0.526, 0.254, 0.9584], ["O", 0.9709, 0.6384, 0.7703], ["Sc", 0.0083, 0.9027, 0.9094], ["O", 0.4151, 0.9151, 0.8252], ["P", 0.2043, 0.9401, 0.5653], ["O", 0.7293, 0.7836, 0.7241], ["O", 0.8882, 0.0987, 0.8977], ["O", 0.9842, 0.9076, 0.7832], ["P", 0.333, 0.8151, 0.7324], ["O", 0.4194, 0.3973, 0.9108], ["O", 0.8136, 0.2379, 0.7956], ["O", 0.3037, 0.7823, 0.6914], ["P", 0.7912, 0.3378, 0.7694], ["P", 0.8778, 0.5764, 0.7932], ["O", 0.4942, 0.0923, 0.8898], ["O", 0.4508, 0.9165, 0.4424], ["O", 0.5638, 0.2552, 0.4473], ["O", 0.3012, 0.7555, 0.4507], ["O", 0.7146, 0.5179, 0.6315], ["O", 0.9369, 0.0042, 0.9584], ["O", 0.6895, 0.1903, 0.8694], ["P", 0.8633, 0.2292, 0.5397], ["O", 0.3347, 0.3696, 0.835], ["O", 0.6983, 0.7313, 0.5325], ["O", 0.8748, 0.2958, 0.5802], ["P", 0.7834, 0.7899, 0.5597], ["O", 0.9562, 0.134, 0.5343], ["O", 0.0138, 0.6421, 0.9665], ["O", 0.9231, 0.8818, 0.6375], ["O", 0.2997, 0.4115, 0.5948], ["Sc", 0.6239, 0.0441, 0.5436], ["P", 0.767, 0.7863, 0.9508], ["O", 0.9603, 0.5478, 0.9037], ["O", 0.7302, 0.8327, 0.4482], ["O", 0.8948, 0.4538, 0.9649], ["O", 0.3211, 0.0138, 0.5754], ["O", 0.9513, 0.2285, 0.9526], ["P", 0.2527, 0.7101, 0.9198], ["O", 0.8797, 0.442, 0.7806], ["P", 0.034, 0.3631, 0.6632], ["O", 0.3623, 0.3425, 0.4265], ["O", 0.2552, 0.5976, 0.8952], ["O", 0.1143, 0.4566, 0.9466], ["O", 0.8836, 0.339, 0.5123], ["O", 0.4058, 0.8937, 0.6282], ["O", 0.743, 0.573, 0.7085], ["Sc", 0.8596, 0.1974, 0.8505], ["O", 0.3289, 0.6193, 0.6198], ["O", 0.3546, 0.7944, 0.9096], ["O", 0.7997, 0.315, 0.7277], ["O", 0.4179, 0.3163, 0.4957], ["O", 0.478, 0.1144, 0.5174], ["O", 0.8897, 0.3684, 0.8662], ["O", 0.9918, 0.8935, 0.854], ["P", 0.9961, 0.5222, 0.9474], ["O", 0.8565, 0.2604, 0.4471], ["O", 0.113, 0.087, 0.4367], ["O", 0.3364, 0.1778, 0.7974], ["O", 0.1227, 0.0474, 0.9107], ["P", 0.9432, 0.3347, 0.4695], ["O", 0.1004, 0.4352, 0.6286], ["O", 0.5985, 0.0338, 0.829], ["O", 0.2697, 0.6713, 0.9626], ["O", 0.8531, 0.8023, 0.9183], ["Sc", 0.5196, 0.7138, 0.5441], ["O", 0.683, 0.7212, 0.6574], ["O", 0.453, 0.7675, 0.7448], ["O", 0.9256, 0.5683, 0.8364], ["O", 0.5286, 0.5497, 0.7653], ["O", 0.1026, 0.327, 0.5641], ["P", 0.864, 0.2267, 0.6199], ["O", 0.5143, 0.2404, 0.8341], ["O", 0.5282, 0.0614, 0.5957], ["P", 0.4855, 0.381, 0.9477], ["P", 0.5448, 0.901, 0.8353], ["P", 0.9889, 0.8017, 0.6642], ["P", 0.9719, 0.4718, 0.8655], ["O", 0.1718, 0.9658, 0.5238], ["P", 0.8812, 0.1171, 0.9408], ["Sc", 0.7481, 0.4115, 0.6798], ["O", 0.1184, 0.3299, 0.6926], ["O", 0.3195, 0.0528, 0.941], ["Sc", 0.1344, 0.1239, 0.4968], ["O", 0.16, 0.982, 0.8173], ["O", 0.1641, 0.1469, 0.9758], ["Sc", 0.2673, 0.7763, 0.6354], ["O", 0.4216, 0.8846, 0.9803], ["O", 0.7115, 0.9925, 0.4953], ["O", 0.6118, 0.8247, 0.8077], ["O", 0.5124, 0.7108, 0.4278], ["O", 0.4956, 0.8816, 0.5611], ["O", 0.3927, 0.3954, 0.9829], ["O", 0.7574, 0.6267, 0.7931], ["Sc", 0.4612, 0.9266, 0.9219], ["O", 0.1066, 0.9872, 0.5916], ["O", 0.738, 0.1858, 0.539], ["O", 0.6728, 0.0412, 0.4258], ["O", 0.5863, 0.468, 0.9513], ["O", 0.0239, 0.8569, 0.7024], ["O", 0.2315, 0.7693, 0.759], ["O", 0.5763, 0.3921, 0.7145], ["O", 0.0632, 0.2807, 0.4758], ["O", 0.9715, 0.0927, 0.8234], ["O", 0.8812, 0.9931, 0.4477], ["P", 0.7635, 0.6961, 0.6937], ["P", 0.7506, 0.9635, 0.4551], ["O", 0.2272, 0.2456, 0.9124], ["P", 0.3118, 0.5498, 0.5835], ["O", 0.8392, 0.8165, 0.9898], ["O", 0.3932, 0.5778, 0.5514], ["O", 0.7911, 0.6978, 0.5961], ["P", 0.4023, 0.2838, 0.8111], ["O", 0.3312, 0.9504, 0.7388], ["O", 0.1732, 0.5473, 0.5718], ["O", 0.2678, 0.1966, 0.5315]]}, "structure_after_r2scan": {"lattice_angstrom": [[11.355, 0.0, 0.0], [0.0, 11.355, 0.0], [0.0, 0.0, 34.877]], "sites_fractional": [["Ga", 0.9844, 0.0316, 0.4097], ["In", 0.2386, 0.2146, 0.411], ["Ga", 0.0308, 0.5236, 0.4087], ["In", 0.1864, 0.6985, 0.4087], ["Ga", 0.5172, 0.988, 0.4], ["In", 0.7086, 0.2292, 0.4163], ["Ga", 0.4928, 0.5781, 0.4079], ["In", 0.7259, 0.7265, 0.4022], ["P", 0.1103, 0.3598, 0.3711], ["P", 0.3892, 0.1178, 0.367], ["P", 0.0986, 0.8803, 0.3718], ["P", 0.3574, 0.6336, 0.3624], ["P", 0.6404, 0.3408, 0.3593], ["P", 0.8687, 0.1373, 0.3641], ["P", 0.614, 0.8624, 0.3589], ["P", 0.8971, 0.6297, 0.3681], ["Ga", 0.9963, 0.2518, 0.3257], ["In", 0.245, 0.9915, 0.3283], ["Ga", 0.0012, 0.7559, 0.3265], ["In", 0.2392, 0.4843, 0.3267], ["Ga", 0.4932, 0.2435, 0.3248], ["In", 0.7498, 0.9984, 0.3241], ["Ga", 0.4889, 0.7423, 0.3233], ["In", 0.7521, 0.5098, 0.3298], ["P", 0.1144, 0.125, 0.2849], ["P", 0.3856, 0.375, 0.2849], ["P", 0.1144, 0.625, 0.2849], ["P", 0.3856, 0.875, 0.2849], ["P", 0.6144, 0.125, 0.2849], ["P", 0.8856, 0.375, 0.2849], ["P", 0.6144, 0.625, 0.2849], ["P", 0.8856, 0.875, 0.2849], ["Ga", 0.0, 0.0, 0.2442], ["In", 0.25, 0.25, 0.2442], ["Ga", 0.0, 0.5, 0.2442], ["In", 0.25, 0.75, 0.2442], ["Ga", 0.5, 0.0, 0.2442], ["In", 0.75, 0.25, 0.2442], ["Ga", 0.5, 0.5, 0.2442], ["In", 0.75, 0.75, 0.2442], ["P", 0.1144, 0.375, 0.2035], ["P", 0.3856, 0.125, 0.2035], ["P", 0.1144, 0.875, 0.2035], ["P", 0.3856, 0.625, 0.2035], ["P", 0.6144, 0.375, 0.2035], ["P", 0.8856, 0.125, 0.2035], ["P", 0.6144, 0.875, 0.2035], ["P", 0.8856, 0.625, 0.2035], ["Ga", 0.0, 0.25, 0.1628], ["In", 0.25, 0.0, 0.1628], ["Ga", 0.0, 0.75, 0.1628], ["In", 0.25, 0.5, 0.1628], ["Ga", 0.5, 0.25, 0.1628], ["In", 0.75, 0.0, 0.1628], ["Ga", 0.5, 0.75, 0.1628], ["In", 0.75, 0.5, 0.1628], ["P", 0.1144, 0.125, 0.1221], ["P", 0.3856, 0.375, 0.1221], ["P", 0.1144, 0.625, 0.1221], ["P", 0.3856, 0.875, 0.1221], ["P", 0.6144, 0.125, 0.1221], ["P", 0.8856, 0.375, 0.1221], ["P", 0.6144, 0.625, 0.1221], ["P", 0.8856, 0.875, 0.1221], ["Ga", 0.0039, 0.9964, 0.0812], ["In", 0.2442, 0.2571, 0.0808], ["Ga", 0.998, 0.4963, 0.0813], ["In", 0.2488, 0.7506, 0.0808], ["Ga", 0.4995, 0.004, 0.0836], ["In", 0.7566, 0.2471, 0.0803], ["Ga", 0.5039, 0.5012, 0.0815], ["In", 0.7492, 0.7501, 0.0827], ["P", 0.1184, 0.387, 0.0365], ["P", 0.3823, 0.1236, 0.0425], ["P", 0.1154, 0.8717, 0.036], ["P", 0.389, 0.6269, 0.0403], ["P", 0.6262, 0.3836, 0.0406], ["P", 0.8975, 0.1209, 0.0408], ["P", 0.6249, 0.8926, 0.0443], ["P", 0.8647, 0.6048, 0.0442], ["Ga", 0.0304, 0.2315, 0.0], ["In", 0.2705, 0.99, 0.9971], ["Ga", 0.9746, 0.7365, 0.0095], ["In", 0.2467, 0.5223, 0.9921], ["Ga", 0.4861, 0.2676, 0.0095], ["In", 0.7619, 0.9986, 0.9966], ["Ga", 0.4838, 0.7865, 0.0115], ["In", 0.732, 0.5113, 0.9869], ["O", 0.8336, 0.1412, 0.6152], ["P", 0.1309, 0.4636, 0.5852], ["Sc", 0.0695, 0.8101, 0.7528], ["O", 0.0901, 0.4472, 0.8582], ["P", 0.5646, 0.1608, 0.8599], ["O", 0.896, 0.8509, 0.554], ["O", 0.2226, 0.8495, 0.5792], ["P", 0.5491, 0.4595, 0.7598], ["O", 0.4991, 0.494, 0.4536], ["O", 0.299, 0.1573, 0.4674], ["O", 0.7239, 0.6676, 0.9548], ["P", 0.0205, 0.9929, 0.8203], ["O", 0.6638, 0.4195, 0.783], ["Sc", 0.2458, 0.428, 0.889], ["O", 0.6404, 0.5682, 0.3882], ["P", 0.4215, 0.8017, 0.4542], ["P", 0.4253, 0.0015, 0.5937], ["O", 0.0795, 0.7782, 0.6461], ["O", 0.5575, 0.8921, 0.8759], ["P", 0.4617, 0.365, 0.4522], ["O", 0.4502, 0.3757, 0.7769], ["O", 0.5525, 0.7224, 0.6033], ["Sc", 0.9161, 0.0066, 0.5884], ["O", 0.1388, 0.7935, 0.92], ["O", 0.8976, 0.4916, 0.669], ["Sc", 0.614, 0.7397, 0.7647], ["P", 0.6641, 0.6931, 0.6237], ["O", 0.7524, 0.1413, 0.9574], ["O", 0.7237, 0.9521, 0.5764], ["P", 0.2015, 0.1367, 0.9318], ["O", 0.7393, 0.324, 0.6429], ["O", 0.6761, 0.8849, 0.9518], ["O", 0.9621, 0.3002, 0.6402], ["O", 0.9389, 0.4716, 0.4521], ["O", 0.8836, 0.7426, 0.68], ["O", 0.4614, 0.7962, 0.4953], ["Sc", 0.2997, 0.0232, 0.7896], ["P", 0.357, 0.2108, 0.504], ["O", 0.5203, 0.2622, 0.9567], ["O", 0.9821, 0.6637, 0.771], ["Sc", 0.0096, 0.9103, 0.91], ["O", 0.4078, 0.9392, 0.8247], ["P", 0.1899, 0.9738, 0.5673], ["O", 0.7297, 0.8333, 0.7273], ["O", 0.8836, 0.1293, 0.897], ["O", 0.9898, 0.9216, 0.7839], ["P", 0.3452, 0.8581, 0.732], ["O", 0.4107, 0.4139, 0.9124], ["O", 0.8137, 0.268, 0.7932], ["O", 0.2917, 0.8192, 0.694], ["P", 0.7884, 0.3716, 0.769], ["P", 0.885, 0.6059, 0.7937], ["O", 0.4844, 0.113, 0.8899], ["O", 0.4281, 0.9298, 0.4391], ["O", 0.5637, 0.2788, 0.4501], ["O", 0.2956, 0.7562, 0.4519], ["O", 0.6799, 0.5679, 0.6353], ["O", 0.9288, 0.0149, 0.9552], ["O", 0.6808, 0.2126, 0.8704], ["P", 0.8432, 0.2559, 0.541], ["O", 0.3197, 0.382, 0.8358], ["O", 0.6829, 0.77, 0.5359], ["O", 0.8486, 0.3306, 0.5797], ["P", 0.7677, 0.8294, 0.5631], ["O", 0.935, 0.1589, 0.5391], ["O", 0.0268, 0.643, 0.9684], ["O", 0.9134, 0.9256, 0.6408], ["O", 0.272, 0.4509, 0.5945], ["Sc", 0.6071, 0.0714, 0.5436], ["P", 0.7741, 0.7908, 0.9501], ["O", 0.9625, 0.5623, 0.9042], ["O", 0.7232, 0.8384, 0.4495], ["O", 0.8995, 0.461, 0.9642], ["O", 0.3036, 0.0522, 0.5773], ["O", 0.9518, 0.2391, 0.9541], ["P", 0.2529, 0.7196, 0.9196], ["O", 0.8798, 0.4728, 0.7803], ["P", 0.0071, 0.4213, 0.6607], ["O", 0.369, 0.3525, 0.421], ["O", 0.2461, 0.6106, 0.8937], ["O", 0.1185, 0.4608, 0.9441], ["O", 0.8679, 0.3589, 0.5111], ["O", 0.3937, 0.9331, 0.6293], ["O", 0.7243, 0.6235, 0.7113], ["Sc", 0.8471, 0.2201, 0.8494], ["O", 0.3115, 0.6544, 0.6215], ["O", 0.3525, 0.8039, 0.9072], ["O", 0.7908, 0.3582, 0.7266], ["O", 0.401, 0.3407, 0.4928], ["O", 0.4632, 0.1426, 0.5168], ["O", 0.877, 0.3938, 0.8646], ["O", 0.0021, 0.9105, 0.8542], ["P", 0.0012, 0.5283, 0.947], ["O", 0.8574, 0.2647, 0.4473], ["O", 0.1028, 0.1013, 0.4366], ["O", 0.3411, 0.1962, 0.795], ["O", 0.1171, 0.0588, 0.9104], ["P", 0.9342, 0.3491, 0.4701], ["O", 0.0659, 0.4889, 0.6237], ["O", 0.5895, 0.0604, 0.8288], ["O", 0.28, 0.676, 0.9611], ["O", 0.8599, 0.8047, 0.9173], ["Sc", 0.5046, 0.7533, 0.5471], ["O", 0.6725, 0.7749, 0.661], ["O", 0.4579, 0.7916, 0.741], ["O", 0.9312, 0.5929, 0.8368], ["O", 0.5255, 0.583, 0.7723], ["O", 0.0784, 0.3792, 0.5594], ["P", 0.8395, 0.271, 0.6214], ["O", 0.5073, 0.2663, 0.8359], ["O", 0.5126, 0.1013, 0.5955], ["P", 0.4806, 0.391, 0.9482], ["P", 0.5377, 0.9276, 0.8348], ["P", 0.9802, 0.842, 0.6661], ["P", 0.9678, 0.4898, 0.8653], ["O", 0.1602, 0.9919, 0.5252], ["P", 0.8769, 0.1335, 0.9402], ["Sc", 0.7227, 0.4583, 0.6818], ["O", 0.0964, 0.3968, 0.6894], ["O", 0.3141, 0.0587, 0.9403], ["Sc", 0.1253, 0.1422, 0.4952], ["O", 0.1501, 0.0295, 0.8167], ["O", 0.1619, 0.1512, 0.9764], ["Sc", 0.2569, 0.8136, 0.6379], ["O", 0.4223, 0.8913, 0.9784], ["O", 0.6996, 0.0053, 0.4959], ["O", 0.6065, 0.8536, 0.8069], ["O", 0.5079, 0.7281, 0.4296], ["O", 0.4767, 0.9229, 0.5609], ["O", 0.3919, 0.402, 0.9844], ["O", 0.7671, 0.6619, 0.7931], ["Sc", 0.4513, 0.9408, 0.9205], ["O", 0.0906, 0.0218, 0.5923], ["O", 0.718, 0.2135, 0.5378], ["O", 0.6632, 0.0451, 0.4263], ["O", 0.5832, 0.4759, 0.9518], ["O", 0.0223, 0.8907, 0.7043], ["O", 0.244, 0.8371, 0.7633], ["O", 0.5656, 0.4359, 0.718], ["O", 0.0553, 0.3005, 0.4775], ["O", 0.9438, 0.1014, 0.8226], ["O", 0.8712, 0.0022, 0.4487], ["P", 0.7553, 0.7453, 0.6965], ["P", 0.7417, 0.9689, 0.4567], ["O", 0.2247, 0.2541, 0.9134], ["P", 0.295, 0.5883, 0.5847], ["O", 0.8467, 0.8207, 0.9889], ["O", 0.3834, 0.613, 0.5541], ["O", 0.7729, 0.7388, 0.5995], ["P", 0.3956, 0.304, 0.812], ["O", 0.3631, 0.9915, 0.7363], ["O", 0.1597, 0.5955, 0.5696], ["O", 0.2519, 0.2252, 0.53]]}, "definitions": "The barrier for holes is the channel's valence edge less the insulator's, and that for electrons is the insulator's conduction edge less the channel's. By our own rule, the glass's valence edge passes over one filled level for every 20 anions, which in oxides usually puts it 0.2 to 0.7 eV under the highest, and with nitrogen can put it further. Its conduction edge passes over up to as many empty levels that are spread over fewer than ten atoms.", "run_times": ["r²SCAN and HSE06 on the channel's crystal in our DFT code (8 atoms): 85 s on 16 vCPUs (Intel Xeon).", "melt, quench and vibrations of the glass with PET-MAD, 6 runs (109 atoms): 4,209 to 4,578 s each on 4 vCPUs (AMD EPYC).", "r²SCAN relaxation of the glass in our DFT code, 5 runs (109 atoms): 296 to 672 s each on 16 vCPUs (AMD EPYC, Intel Xeon).", "levels of the glass in our DFT code, once with HSE06 and twice with dielectric-dependent PBE0, 5 runs (109 atoms): 243 to 1,082 s each on 16 vCPUs (AMD EPYC, Intel Xeon).", "r²SCAN relaxation of the glass in our DFT code, with no result: 1,463 s on 16 vCPUs (AMD EPYC).", "melt and quench of the insulator on the channel with PET-MAD, 10 runs (241 atoms): 596 to 1,929 s each on 16 vCPUs (AMD EPYC, Intel Xeon).", "r²SCAN relaxation of the stack in our DFT code, 10 runs (241 atoms): 259 to 585 s each on 16 vCPUs (AMD EPYC, Intel Xeon)."]}